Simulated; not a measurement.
{"material": "amorphous SiO₂/largely crystalline HfO₂ with an oxide layer of 50% Dy and 50% Ti", "family": "dipole layers between amorphous silica and largely crystalline hafnia", "design": {"dopant": "Dy", "codopant": "Ti", "share": 50}, "added_cations_1e14_per_cm2": {"Dy": 3.63, "Ti": 3.63}, "method": "Learned potentials made this structure. NEP89 quenched the two films, and PET-MAD relaxed them, and then, with every mass set to 25 u, melted the middle of the stack at 5000 K, held it at 3200 K for 4.5 ps, cooled it to 1400 K in 9 ps and then to 100 K, and relaxed it. r²SCAN in our DFT code at 500 eV (PAW, Γ point, dipole correction) then relaxed it for up to 12 steps, towards 0.12 eV/Å. Atoms tagged 0 stayed where the potentials put them, and those tagged 2 moved as one body. The undoped stacks' and crystalline oxides' values were calculated beforehand in our DFT code, with the same PAW files. A threshold shift is the vacuum step of a blank, which is the same stack with a layer of HfO₂, less this stack's. The learned potential is poor for open 4f shells, so it melted Y in place of Dy, and only the DFT relaxation tells the two apart. There Dy is trivalent, with its 4f electrons held in the core, so their levels are left out of the gap.", "check_against_measurements": "This method missed its check: for six elements, differences between mean shifts were 0.32 V off, where 0.25 was allowed and predicting no change gives 0.44. That supports a large change's direction, and not its size. The other quantities are unchecked. Measured with Dy alone, in other stacks: about −0.25 V from a 1 nm cap, of which an unknown share reached the interface (Van Elshocht et al., Journal of Vacuum Science and Technology B 27, 209, 2009). Measured with Ti alone, in other stacks: about +0.25 V for 1 nm of its oxide (Maeng et al., Applied Physics Letters 96, 082905, 2010).", "limits": "There is no silicon channel, gate metal or fixed charge, and the layer was put at the interface by hand. The potentials have no explicit long-range electrostatics. PET-MAD's energies favour large dipoles more than r²SCAN's do, so it probably exaggerates differences between layers. The slab's free faces can set its gap. The melt's height is fixed by an assumed volume for each oxide, which the added thickness mostly repeats.", "note": "This is one small glass. Its step scatters from glass to glass by 0.6 to 1.2 V, depending on the layer, so only the mean of many is a prediction. A state's shares are as our DFT code divides it among the atoms, and another division would give other shares.", "caution": "Some of these results are doubtful; see the notes after them.", "zero_of_the_shifts": "The blank only adds HfO₂ to HfO₂, which should shift nothing, yet its vacuum step lies 0.26 ± 0.05 V from that of the stack with no layer, for an unknown cause. So the zero of these shifts is unsure by about that much, and those from the blank were mostly more negative than the measured ones. This layer's mean shift is negative from the blank and positive from the stack with no layer, so the calculation doesn't show which way it moves a threshold.", "threshold_shift_of_all_cells_V": {"mean": -0.219, "standard_error": 0.068, "cells": 127, "mean_from_the_stack_with_no_layer": 0.053}, "r2SCAN": {"vacuum_step_hafnia_less_silica_eV": -1.756, "slab_gap_eV": 3.293, "highest_filled_state_shares": {"O": 0.95, "Si": 0.03, "Hf": 0.0, "Ti": 0.0, "Dy": 0.02}, "lowest_empty_state_shares": {"O": 0.24, "Si": 0.0, "Hf": 0.03, "Ti": 0.72, "Dy": 0.02}, "threshold_shift_V": 0.373, "largest_force_left_eV_per_angstrom": 0.11, "dopants": {"Dy": {"effective_coordination_number": 5.27, "oxygen_bond_angstrom": 2.292, "share_of_its_oxygens_on_Si": 0.61, "share_of_its_oxygens_on_Hf": 0.22}, "Ti": {"effective_coordination_number": 4.39, "oxygen_bond_angstrom": 1.888, "share_of_its_oxygens_on_Si": 0.35, "share_of_its_oxygens_on_Hf": 0.41}}, "Si_O_Si_bridges": 41, "oxygens_on_one_Si": 14, "O_O_bonds": 0}, "structure_from_the_learned_potentials": {"cell_angstrom": [10.5, 10.5, 29.0], "elements": "O O O O O O O O Si O Si O O O Si O Si O O Si O Si O O Si Si Si O O O Si O O O Si O Si O O O Si O O O O O O O O Si Si Si Si O Si O O O O Si O O Si O Si O Si O O O Si Si Hf O O Hf Hf O O O O Hf O O O O O Hf O Hf O O O O Hf O O Hf O Hf O Hf O O O O O O Hf O O O O Hf Hf Hf O Hf O O Hf O O O Hf O Hf O O O Hf Hf O O Hf O Hf O O O Hf O Hf O Ti O O O Dy O O Ti O O O O O Dy Ti O O O Dy Dy Ti O", "tags": "0010101011011011001010000001111001010101011010001010001011110011101010112121222212122121111211212112121222112222121121221121221221221121111212111111111111111111111111", "positions_angstrom": [[5.346, 7.885, 5.493], [6.791, 5.822, 5.894], [8.254, 9.539, 10.196], [0.037, 2.566, 6.709], [6.741, 4.832, 12.612], [3.437, 4.273, 8.128], [6.358, 4.646, 16.362], [1.665, 0.792, 5.741], [4.018, 9.118, 11.352], [6.25, 0.595, 10.077], [1.586, 2.216, 6.503], [7.322, 4.526, 10.037], [10.494, 8.92, 11.04], [2.336, 8.826, 7.24], [7.708, 0.384, 9.498], [1.99, 3.416, 10.197], [7.77, 0.373, 6.342], [4.191, 5.452, 5.87], [3.944, 10.416, 17.475], [1.474, 7.513, 7.716], [5.794, 2.644, 11.492], [8.383, 5.905, 6.163], [7.542, 0.557, 7.938], [5.347, 9.317, 7.69], [9.937, 8.491, 5.953], [5.214, 8.133, 8.804], [2.143, 9.734, 5.879], [9.371, 9.487, 18.126], [8.988, 4.59, 16.382], [4.046, 8.711, 9.76], [9.352, 1.739, 11.415], [5.153, 6.782, 7.889], [8.458, 3.424, 8.029], [2.395, 3.147, 12.959], [2.932, 2.97, 8.943], [4.202, 0.271, 11.506], [5.375, 6.476, 6.292], [0.981, 6.587, 11.519], [8.534, 5.994, 7.789], [2.446, 8.781, 11.672], [9.028, 3.075, 6.531], [6.448, 9.419, 18.484], [9.828, 5.195, 9.798], [8.937, 9.77, 6.043], [0.262, 4.257, 12.059], [9.098, 7.178, 5.417], [3.725, 9.862, 5.438], [1.899, 6.135, 6.936], [8.809, 1.516, 9.933], [8.52, 4.809, 8.899], [7.027, 0.32, 15.136], [2.922, 4.879, 6.697], [5.168, 9.394, 6.061], [10.449, 7.977, 7.408], [9.055, 9.345, 11.598], [0.84, 8.941, 5.174], [6.391, 7.69, 9.822], [0.443, 1.851, 11.583], [5.146, 7.944, 16.518], [1.431, 3.168, 11.711], [6.382, 10.398, 5.628], [2.355, 1.893, 7.89], [1.311, 8.007, 10.842], [4.17, 2.17, 9.593], [7.682, 5.574, 16.393], [8.192, 1.866, 5.834], [5.038, 1.418, 10.713], [2.261, 3.598, 5.906], [1.61, 7.527, 9.316], [8.988, 4.465, 5.679], [10.239, 5.594, 11.33], [6.97, 3.746, 11.461], [3.934, 2.451, 23.4], [7.41, 6.268, 17.91], [2.645, 4.204, 23.77], [5.642, 7.541, 18.438], [1.269, 4.203, 22.301], [0.146, 9.453, 22.004], [7.926, 5.946, 21.81], [7.921, 9.448, 21.809], [8.326, 9.751, 15.358], [3.931, 9.451, 23.401], [0.096, 8.759, 14.131], [5.4, 5.952, 22.003], [5.085, 7.701, 23.822], [6.796, 4.328, 20.031], [2.672, 9.451, 21.818], [5.822, 4.117, 18.234], [7.861, 1.593, 14.625], [10.421, 4.112, 17.762], [9.355, 4.086, 19.848], [7.89, 7.7, 23.762], [9.28, 0.65, 20.009], [6.109, 0.542, 16.47], [1.268, 7.704, 22.302], [9.309, 7.784, 19.959], [2.64, 0.701, 23.772], [2.839, 9.564, 19.701], [1.509, 7.711, 20.143], [3.936, 5.951, 23.398], [1.448, 0.716, 20.205], [6.52, 4.203, 22.296], [6.95, 2.394, 18.204], [10.331, 7.704, 23.826], [5.087, 4.202, 23.823], [2.642, 7.704, 23.774], [1.899, 1.711, 18.005], [1.955, 4.249, 19.775], [9.179, 9.451, 23.393], [2.676, 5.955, 21.817], [0.149, 2.454, 22.004], [5.395, 9.453, 22.006], [4.419, 2.754, 18.505], [9.181, 2.452, 23.394], [5.574, 0.845, 18.465], [0.144, 0.578, 18.442], [5.082, 0.702, 23.825], [2.793, 2.337, 19.648], [7.889, 0.704, 23.758], [10.329, 0.702, 23.822], [0.162, 7.86, 18.338], [6.771, 0.755, 20.186], [7.892, 4.205, 23.771], [6.813, 7.529, 20.158], [6.512, 0.703, 22.293], [7.923, 2.46, 21.81], [8.074, 9.444, 19.723], [0.152, 5.954, 22.009], [10.334, 4.201, 23.824], [0.503, 0.42, 16.306], [1.266, 0.703, 22.3], [9.181, 5.95, 23.396], [1.432, 3.99, 16.616], [5.873, 9.95, 14.379], [6.515, 7.703, 22.292], [4.054, 0.66, 19.934], [2.712, 6.177, 19.391], [4.016, 7.96, 19.524], [1.506, 9.473, 18.211], [2.674, 2.449, 21.818], [8.435, 5.937, 19.799], [5.397, 2.453, 22.005], [8.27, 2.396, 19.726], [9.637, 2.286, 18.062], [1.66, 3.683, 14.752], [10.096, 5.936, 18.533], [8.4, 2.96, 11.997], [10.161, 7.583, 16.3], [1.69, 7.473, 15.374], [8.988, 5.992, 12.24], [4.588, 5.676, 18.672], [4.74, 9.554, 15.841], [7.959, 6.465, 15.047], [4.972, 8.212, 12.251], [9.116, 0.365, 12.3], [1.971, 6.819, 17.67], [10.451, 3.0, 14.432], [8.809, 4.421, 13.816], [2.35, 0.641, 16.406], [2.954, 9.479, 15.345], [8.286, 8.46, 12.698], [1.679, 5.495, 14.518], [6.725, 7.078, 11.816], [9.92, 0.82, 14.516], [9.104, 8.173, 14.833], [2.637, 1.96, 15.342]]}, "structure_after_r2SCAN": {"cell_angstrom": [10.5, 10.5, 29.0], "elements": "O O O O O O O O Si O Si O O O Si O Si O O Si O Si O O Si Si Si O O O Si O O O Si O Si O O O Si O O O O O O O O Si Si Si Si O Si O O O O Si O O Si O Si O Si O O O Si Si Hf O O Hf Hf O O O O Hf O O O O O Hf O Hf O O O O Hf O O Hf O Hf O Hf O O O O O O Hf O O O O Hf Hf Hf O Hf O O Hf O O O Hf O Hf O O O Hf Hf O O Hf O Hf O O O Hf O Hf O Ti O O O Dy O O Ti O O O O O Dy Ti O O O Dy Dy Ti O", "tags": "0010101011011011001010000001111001010101011010001010001011110011101010112121222212122121111211212112121222112222121121221121221221221121111212111111111111111111111111", "positions_angstrom": [[5.346, 7.885, 5.493], [6.791, 5.822, 5.894], [8.314, 9.549, 10.099], [0.037, 2.566, 6.709], [6.574, 4.95, 12.517], [3.437, 4.273, 8.128], [6.618, 5.136, 15.932], [1.665, 0.792, 5.741], [4.065, 9.144, 11.365], [6.303, 0.639, 10.123], [1.586, 2.216, 6.503], [7.244, 4.583, 9.946], [10.709, 9.365, 10.824], [2.336, 8.826, 7.24], [7.733, 0.416, 9.48], [1.88, 3.38, 10.094], [7.77, 0.373, 6.342], [4.191, 5.452, 5.87], [4.27, 10.952, 17.038], [1.474, 7.513, 7.716], [5.784, 2.69, 11.493], [8.383, 5.905, 6.163], [7.542, 0.557, 7.938], [5.347, 9.317, 7.69], [9.937, 8.491, 5.953], [5.214, 8.133, 8.804], [2.143, 9.734, 5.879], [9.649, 10.006, 17.736], [9.169, 5.18, 16.027], [4.064, 8.73, 9.778], [9.286, 1.88, 11.328], [5.153, 6.782, 7.889], [8.458, 3.424, 8.029], [2.508, 3.274, 12.794], [2.932, 2.97, 8.943], [4.192, 0.301, 11.488], [5.375, 6.476, 6.292], [0.605, 6.954, 11.535], [8.534, 5.994, 7.789], [2.52, 8.699, 11.719], [9.028, 3.075, 6.531], [6.725, 9.955, 18.133], [9.781, 5.229, 9.826], [8.937, 9.77, 6.043], [0.417, 4.491, 11.991], [9.098, 7.178, 5.417], [3.725, 9.862, 5.438], [1.899, 6.135, 6.936], [8.877, 1.55, 9.834], [8.52, 4.809, 8.899], [7.362, 0.829, 14.774], [2.922, 4.879, 6.697], [5.168, 9.394, 6.061], [10.449, 7.977, 7.408], [9.224, 9.514, 11.434], [0.84, 8.941, 5.174], [6.388, 7.716, 9.846], [0.35, 2.031, 11.755], [5.443, 8.485, 16.157], [1.441, 3.307, 11.647], [6.382, 10.398, 5.628], [2.355, 1.893, 7.89], [1.312, 8.172, 10.785], [4.168, 2.195, 9.616], [7.858, 6.174, 16.052], [8.192, 1.866, 5.834], [5.055, 1.448, 10.727], [2.261, 3.598, 5.906], [1.64, 7.525, 9.326], [8.988, 4.465, 5.679], [10.125, 5.711, 11.349], [6.88, 3.871, 11.389], [4.208, 2.987, 23.026], [7.586, 6.742, 17.598], [2.919, 4.74, 23.396], [5.885, 8.095, 18.087], [1.543, 4.739, 21.926], [0.42, 9.989, 21.63], [8.2, 6.482, 21.436], [8.195, 9.984, 21.435], [8.66, 10.286, 14.969], [4.205, 9.987, 23.027], [0.382, 9.318, 13.783], [5.674, 6.488, 21.628], [5.359, 8.237, 23.447], [7.048, 4.852, 19.662], [2.946, 9.987, 21.444], [6.083, 4.662, 17.859], [8.196, 2.141, 14.323], [10.62, 4.647, 17.372], [9.613, 4.615, 19.453], [8.164, 8.236, 23.388], [9.548, 1.174, 19.63], [6.459, 1.04, 16.102], [1.542, 8.24, 21.928], [9.578, 8.315, 19.573], [2.914, 1.237, 23.398], [3.086, 10.083, 19.358], [1.771, 8.231, 19.765], [4.21, 6.487, 23.024], [1.71, 1.242, 19.841], [6.794, 4.739, 21.921], [7.221, 2.946, 17.805], [10.605, 8.24, 23.451], [5.361, 4.738, 23.449], [2.916, 8.24, 23.4], [2.189, 2.203, 17.658], [2.239, 4.778, 19.462], [9.453, 9.987, 23.019], [2.95, 6.491, 21.443], [0.423, 2.989, 21.63], [5.669, 9.989, 21.631], [4.696, 3.299, 18.156], [9.455, 2.988, 23.02], [5.86, 1.385, 18.075], [0.419, 1.103, 18.063], [5.356, 1.238, 23.451], [3.07, 2.866, 19.277], [8.163, 1.24, 23.384], [10.603, 1.238, 23.448], [0.442, 8.378, 17.933], [7.039, 1.312, 19.807], [8.166, 4.74, 23.397], [7.078, 8.067, 19.79], [6.786, 1.239, 21.919], [8.197, 2.996, 21.436], [8.359, 9.971, 19.346], [0.426, 6.49, 21.635], [10.608, 4.737, 23.45], [0.829, 0.908, 15.947], [1.54, 1.239, 21.926], [9.455, 6.486, 23.022], [1.724, 4.53, 16.38], [6.209, 10.515, 13.969], [6.789, 8.239, 21.918], [4.32, 1.166, 19.516], [2.978, 6.696, 19.003], [4.27, 8.492, 19.159], [1.794, 9.993, 17.846], [2.948, 2.985, 21.444], [8.695, 6.474, 19.437], [5.671, 2.989, 21.63], [8.53, 2.917, 19.344], [9.898, 2.799, 17.682], [1.915, 4.147, 14.529], [10.337, 6.471, 18.147], [8.373, 3.132, 11.827], [10.488, 8.046, 15.903], [2.001, 7.948, 14.945], [8.86, 5.902, 12.288], [4.838, 6.212, 18.278], [5.042, 10.065, 15.42], [8.042, 7.198, 14.843], [5.058, 8.337, 12.315], [9.027, 0.499, 12.177], [2.25, 7.346, 17.284], [10.665, 3.431, 14.378], [8.675, 4.324, 13.879], [2.681, 1.146, 16.076], [3.257, 9.966, 14.961], [8.616, 8.512, 12.534], [2.08, 5.913, 14.197], [6.813, 7.171, 11.858], [10.35, 1.192, 14.119], [9.374, 8.655, 14.477], [3.037, 2.522, 15.126]]}, "notes_on_the_results": {"known_limit": "Where our DFT code holds a lanthanide's 4f shell in the core, it uses pslibrary's PAW files with an added f projector. That projector was set by agreement with VASP, so a repeat in VASP isn't wholly independent. "}, "run_times": ["melt and quench of 2 cells with the learned potential PET-MAD, 64 runs (166 atoms): 2,446 to 5,198 s each on 4 vCPUs (AMD EPYC, Intel Xeon).", "r²SCAN relaxation in our DFT code, 127 runs (166 atoms): 114 to 1,018 s each on 16 vCPUs (AMD EPYC, Intel Xeon).", "HSE06 single point in our DFT code, 4 runs (166 atoms): 541 to 1,932 s each on 16 vCPUs (AMD EPYC, Intel Xeon)."]}